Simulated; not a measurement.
{"formula": "LuMnO3", "space_group": "P6_3cm", "property": "magnetic ground state among collinear orders", "method": {"name": "r²SCAN+U (U = 1.7 eV on Mn)", "program": "dft", "known_error": "On oxides and halides with a U in our tests, it told rightly whether a magnet has a net moment or is an antiferromagnet in 158 of 184, missed measured ordered moments by 0.3 μB on average, and gave an order to 10 of 11 that really have none. Its competing phases and elements may have used any of our builds. Put on one zero, their energies agreed within 0.13 meV per atom in nine of ten, but about one magnetic run in fifty ended in another state."}, "notes": ["The moments are spins alone, and a site's is that within a sphere whose radius is about 0.4 of its atom's shortest bond.", "In our tests on oxides, the gap in r²SCAN with a U missed measured ones by 0.5 eV on average, and was about as often too wide as too narrow."], "caution": "Some of these results are doubtful; see the notes after them.", "values": {"magnetic_order": "ferrimagnetic", "kind_of_order_is_decided_in_this_method": false, "net_moment_μB_per_formula_unit": 1.33, "magnetisation_T": 0.26, "site_moments_μB": {"Mn": [3.27, -3.21]}, "list_of_orders": [{"order": "the ground state's order (spins opposed in 2/3 of the Mn–Mn pairs at 3.49 Å and 2/9 at 6.04 Å)", "energy_meV_per_magnetic_atom": -28}, {"order": "spins opposed in 2/3 of the Mn–Mn pairs at 3.49 Å and 28% at 6.04 Å", "energy_meV_per_magnetic_atom": -28}, {"order": "spins opposed in 2/3 of the Mn–Mn pairs at 3.49 Å and 2/3 at 6.04 Å", "energy_meV_per_magnetic_atom": -27}, {"order": "spins opposed in 4/9 of the Mn–Mn pairs at 3.49 Å and 4/9 at 6.04 Å", "energy_meV_per_magnetic_atom": -16.1}, {"order": "parallel spins", "energy_meV_per_magnetic_atom": 0}]}, "structure": {"cell": {"a": 6.03, "c": 11.391}, "sites": [["Lu", "2a", 0, 0, 0], ["Lu", "4b", "1/3", "2/3", 0.0462], ["Mn", "6c", 0.3335, 0, 0.2762], ["O", "2a", 0, 0, 0.3022], ["O", "4b", "1/3", "2/3", 0.2541], ["O", "6c", 0.304, 0, 0.1117], ["O", "6c", 0.3624, 0, 0.4403]], "relaxed_in": "r²SCAN+U (U = 1.7 eV on Mn)", "starting_structure": "a measured one from the Crystallography Open Database"}, "measured": ["The measured magnetic order is antiferromagnetic, in a 120° pattern within the triangular layers, at 2 K, by neutron diffraction, on a single crystal (Lewtas et al., arXiv:1007.5490, 2010).", "A real order can be non-collinear, or repeat over a longer distance than any of the few arrangements that are calculated."], "ground_state": {"method": "r²SCAN+U", "program": "dft", "energy_above_hull_meV_per_atom": 0}, "notes_on_the_results": {"notes": ["By their coarse meshes of k-points, the list's energies can be several meV off.", "The magnetic order is undecided, since the lowest states are too close to rank with confidence. One of them has opposed spins and no net moment, and the values are for another. Spins are opposed in 2/3 of the Mn–Mn pairs at 3.48 Å.", "This is the lowest state found from 13 collinear starts. The list's distances and energies, per Mn, are from rougher runs with fewer k-points, on the structure relaxed from parallel spins. With the two compared states relaxed and with the full k-points, this state lies 29 meV per Mn below parallel spins. The gap depends on the order: in r²SCAN+U and on the same k-points, another state, with opposed spins and no net moment, has a gap that is 0.07 eV wider. The list leaves out further states, from −15.6 up. In the list, the state at 0 is a metal.", "The electrons with a U may settle in several states, and this is the lowest that a search found in this cell."]}}